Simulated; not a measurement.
{"formula": "SrMn4O8", "space_group": "C2/m", "property": "band gap", "method": {"name": "HSE06, without phonons or spin–orbit coupling", "program": "dft", "known_error": "In our tests on 44 magnetic insulators of 3d metals, HSE06 missed the measured gap, mostly an edge of absorption, by 0.7 eV on average, and was usually too wide."}, "notes": ["The least direct gap is taken within one spin.", "HSE06's band edges were sought on its k-mesh, at points where the ground state's bands lie at or near their edges, and where its own levels pointed to a narrower gap. So a place that symmetry doesn't fix is usually taken from those bands, and is only rough.", "Excitations within a partly filled d shell can absorb light far below this gap.", "Coordinates of k are in the reciprocal axes of the conventional cell.", "The remaining notes are on the crystal's structure and ground state.", "r²SCAN+U can choose the wrong magnetic order, or give one to a crystal that really has none."], "caution": "The crystal's structure or ground state is in some doubt; see the notes after the results.", "values": {"band_gap_eV": 2.52, "gap_type": "indirect", "valence_top_at": "Γ", "conduction_bottom_at": "zone-boundary point k = (1, 0, 0)", "least_direct_gap_eV": 3.06, "least_direct_gap_at": "near k = (0, 0.27, 0.5)", "sizes_of_the_largest_moments_within_atomic_spheres_μB": {"Mn": 3.34}}, "structure": {"cell": {"a": 10.613, "b": 5.684, "c": 7.637, "beta": 128.12}, "sites": [["Sr", "2a", 0, 0, 0], ["Mn", "4h", 0, 0.2515, 0.5], ["Mn", "4i", 0.2589, 0, 0.5158], ["O", "4i", 0.0269, 0, 0.3559], ["O", "4i", 0.4806, 0, 0.6529], ["O", "8j", 0.2309, 0.2414, 0.3192]], "relaxed_in": "r²SCAN+U (U = 1.7 eV on Mn)", "starting_structure": "a calculated one from the Alexandria database"}, "ground_state": {"method": "r²SCAN+U", "program": "dft", "energy_above_hull_meV_per_atom": 28, "band_gap_eV": 1.22, "magnetic_order": "ferromagnetic", "kind_of_order_is_decided_in_this_method": false}, "notes_on_the_results": {"notes": ["Both edges belong to the majority spin.", "The remaining notes are on the crystal's structure and ground state.", "The magnetic order is undecided, since the lowest states are too close to rank with confidence.", "The gap depends on the order: in r²SCAN+U and on the same k-points, another state, with opposed spins and no net moment, has a gap that is 0.09 eV wider."]}, "run_times": {"this_property": ["HSE06 single point with band energies (13 atoms, 45 k-points, bands at 7 k-points, spin-polarised): 27 s on 16 vCPUs (AMD EPYC)."]}}